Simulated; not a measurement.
{"formula": "W3Te2Se4", "space_group": "P-6m2", "property": "point defect", "of": {"defect": "Nb on W's site", "site": ["W", "2h", "1/3", "2/3", 0.3295]}, "method": {"name": "DD-RSH-CAM supercell at one k-point, with the atoms held where r²SCAN+rVV10 left them after a search in PBEsol, and corrected for its size", "program": "VASP 6.6.1, with our DFT code for the band gap and the permittivities, and pydefect 0.10.1 for the correction", "known_error": "Four deep acceptors' levels were 0.4 to 1.2 eV deeper than measured."}, "notes": ["Charges from +1 to −1 were calculated, in a supercell of 81 atoms whose images lie 10.1 Å apart. There, at one mean-value k-point, away from Γ, VASP relaxed eleven defect structures with PBEsol, and then, with r²SCAN+rVV10, the best at each charge that the defect held. A relaxation stops, often at its first step in the second functional, once it is predicted to gain under 4 meV more in the first or 8 meV in the second, and that gain is counted. One that runs out of steps may have up to 50 meV left. The size correction (after Kumagai and Oba) uses a static permittivity of 6.0 to 16.1 by axis. Of two sites it is on the one that is lowest at a charge of +1, by 0.30 eV in PBEsol. Its other charges were started only there, and on another site its levels may differ.", "The remaining notes are on the crystal's structure and ground state.", "Without spin–orbit coupling, a narrow gap in r²SCAN+rVV10 of a compound of Sb, Te, Hg or Tl can be too wide as well as too narrow.", "With spin–orbit coupling a gap in r²SCAN+rVV10 is usually too narrow, so it needn't be nearer the real one than the gap without."], "caution": "Some of these results are doubtful; see the notes after them.", "structure": {"cell": {"a": 3.373, "c": 20.91}, "sites": [["W", "1a", 0, 0, 0], ["W", "2h", "1/3", "2/3", 0.3295], ["Te", "2h", "1/3", "2/3", 0.0893], ["Se", "2g", 0, 0, 0.251], ["Se", "2g", 0, 0, 0.4079]], "relaxed_in": "r²SCAN+rVV10", "starting_structure": "a calculated one from the Alexandria database"}, "values": {"stable_charges": null, "transition_levels": null}, "ground_state": {"method": "r²SCAN+rVV10", "program": "our DFT code", "energy_above_hull_meV_per_atom": 50, "magnetic_order": "none"}, "notes_on_the_results": {"notes": ["VASP then ran DD-RSH-CAM on three of the defect's structures and on the perfect cell, with the atoms held. Those are the states that were stable in r²SCAN or might become so, with any other spin that lay lowest in PBEsol but that neither of the two could hold, and the hybrid hasn't tested any other charge. The valence-band top is the perfect cell's highest level, moved by r²SCAN's step from its k-point to the true top, and the gap of 1.1 eV is DD-RSH-CAM's by our DFT code. These values leave out spin–orbit coupling, which narrows the ground state's gap by 0.24 eV. DD-RSH-CAM's share of exact exchange falls from 100% at short range to 8% at long range, which is the inverse of the crystal's electronic permittivity, and is half way between at 0.4 Å. Where a band edge is made of d levels whose shell isn't full, DD-RSH-CAM's gap can be far too wide: by 1 to 3 eV in the monoxides from MnO to NiO (Liu et al., 2020, J. Phys.: Condens. Matter 32, 015502). In our tests it is 0.7 eV too wide in TiO₂, whose shell is empty, and in LiCoO₂, whose cobalt has no moment, it is 6.5 eV where HSE06 gives 4.2.", "Its levels in DD-RSH-CAM aren't settled, since not every run finished soundly.", "Counting from the valence-band top, the study from r²SCAN+rVV10's energies, in HSE06's gap of 1.1 eV, has (0/−1) shallow, about 0.079 eV from the valence-band top by a hydrogen-like model.", "These further numbers aren't settled. By DD-RSH-CAM's own states, at 0 and −1, (0/−1) lies 0.08 eV above the valence-band top."]}, "run_times": {"this_property": ["Our DFT code, r²SCAN DFPT permittivity and Born charges with their ground state (9 atoms, 162 k-points, further k-points of its own for the field's response): 37 s on 16 vCPUs (AMD EPYC).", "Our DFT code, RPA@r²SCAN dielectric matrix at one q-point with its ground state (9 atoms, 9 k-points, 859 empty bands, 150 eV screening cutoff): 40 s on 16 vCPUs (AMD EPYC).", "Our DFT code, DD-RSH-CAM single point (9 atoms, 128 k-points): 1.7 min on 16 vCPUs (AMD EPYC).", "Our DFT code, DD-RSH-CAM's screened stand-in single point with band energies (9 atoms, 128 k-points, bands at 3 k-points): 1.9 min on 16 vCPUs (AMD EPYC).", "Our DFT code, r²SCAN single point, 2 runs (9 atoms): 12 s (98 k-points) and 16 s (242 k-points) on 4 vCPUs (AMD EPYC).", "Our DFT code, r²SCAN single point with band energies, 2 runs (9 atoms, 98 k-points): 12 s (bands at 6 k-points) and 16 s (bands at 39 k-points) on 4 vCPUs (AMD EPYC).", "Our DFT code, HSE06 single point with band energies (9 atoms, 128 k-points, bands at 3 k-points): 1.8 min on 16 vCPUs (AMD EPYC).", "Our DFT code, r²SCAN single point with band energies (9 atoms, 162 k-points, bands at 4 k-points): 12 s on 4 vCPUs (AMD EPYC).", "Our DFT code, r²SCAN DFPT Γ-point phonons, permittivity and Born charges with their ground state (9 atoms, 242 k-points, further k-points of its own for the field's response): 75 s on 16 vCPUs (AMD EPYC).", "pydefect, finite-size charge corrections, 12 runs: 2 to 4 s each on 4 vCPUs (AMD EPYC), summing to 36 s.", "Its runs, timed or not, include those on the perfect crystal, and the semilocal search for the defect's structures."]}}